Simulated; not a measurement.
{"formula": "C12H8CuN5S2", "space_group": "P-1", "property": "band gap", "method": {"name": "HSE06, without phonons or spin–orbit coupling, but for the values that name the coupling", "program": "dft", "known_error": "In our tests on 80 compounds of Cu or Ag, HSE06 missed the measured gap by 0.35 eV on average, and was usually too narrow."}, "notes": ["Coordinates of k are in the reciprocal axes of the conventional cell."], "structure": {"cell": {"a": 7.616, "b": 9.523, "c": 9.529, "alpha": 84.75, "beta": 85.14, "gamma": 68.6}, "sites": [["Cu", "2i", 0.047, 0.1754, 0.344], ["C", "2i", 0.1232, 0.8163, 0.0423], ["C", "2i", 0.1856, 0.5087, 0.6108], ["C", "2i", 0.179, 0.7094, 0.9411], ["C", "2i", 0.1955, 0.6735, 0.421], ["C", "2i", 0.2213, -0.01, 0.6883], ["C", "2i", 0.2605, 0.8626, 0.0878], ["C", "2i", 0.3081, 0.3854, 0.5406], ["C", "2i", 0.3222, 0.5581, 0.3453], ["C", "2i", 0.3778, 0.4112, 0.4059], ["C", "2i", 0.4464, 0.7968, 0.0355], ["C", "2i", 0.4739, 0.0257, 0.3254], ["C", "2i", 0.4864, 0.6865, 0.9395], ["N", "2i", 0.0924, 0.9556, 0.6717], ["N", "2i", 0.1261, 0.65, 0.5524], ["N", "2i", 0.3118, 0.0749, 0.3558], ["N", "2i", 0.3547, 0.6449, 0.8902], ["N", "2i", 0.3504, 0.0407, 0.7143], ["H", "2i", -0.0225, 0.8625, 0.0826], ["H", "2i", 0.1463, 0.7901, 0.3787], ["H", "2i", 0.2224, 0.9472, 0.1651], ["H", "2i", 0.3491, 0.2729, 0.5924], ["H", "2i", 0.3788, 0.5823, 0.2418], ["H", "2i", 0.3694, 0.3707, 0.101], ["H", "2i", 0.4786, 0.3188, 0.3499], ["H", "2i", 0.4417, 0.1717, 0.9301], ["S", "2i", 0.0089, 0.3271, 0.1312], ["S", "2i", 0.1121, 0.4675, 0.7869]], "relaxed_in": "r²SCAN+rVV10", "starting_structure": "a measured one from the Crystallography Open Database"}, "values": {"band_gap_eV": 3.25, "gap_type": "direct", "valence_top_at": "zone-boundary point k = (0, 0, 0.5)", "conduction_bottom_at": "zone-boundary point k = (0, 0, 0.5)", "least_direct_gap_eV": 3.25, "band_gap_with_spin_orbit_eV": 3.24}, "ground_state": {"method": "r²SCAN+rVV10", "program": "dft", "energy_above_hull_meV_per_atom": 280, "band_gap_eV": 2.08, "magnetic_order": "none"}, "notes_on_the_results": {"notes": ["The gap with spin–orbit coupling is HSE06's, less the 0.01 eV that the coupling takes from the gap in r²SCAN on this structure.", "The remaining notes are on the crystal's structure and ground state.", "Its volume ends 8% smaller and its cell's c ends 7% shorter than in the measured structure from which it began. The calculation leaves out thermal and zero-point expansion."]}, "run_times": {"this_property": ["HSE06 single point with band energies (56 atoms, 18 k-points, bands at 6 k-points): 51 s on 32 vCPUs (AMD EPYC).", "r²SCAN single point, 2 runs (56 atoms): 11 s (18 k-points) and 26 s (72 k-points) on 16 vCPUs (AMD EPYC).", "r²SCAN single point with band energies, 2 runs (56 atoms, 18 k-points): 15 s (bands at 24 k-points) and 29 s (bands at 95 k-points) on 16 vCPUs (AMD EPYC).", "r²SCAN+SOC single point with band energies (56 atoms, 18 k-points, with a search for the band edges over many further k-points): 46 s on 16 vCPUs (AMD EPYC).", "Together these used 61 vCPU-minutes.", "Of these, the runs added for a study of the band edges with spin–orbit coupling (methods run: r²SCAN, r²SCAN+SOC) used 34 vCPU-minutes.", "A calculation may also rest on runs that weren't added for it."]}}